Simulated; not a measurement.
{"formula": "V2SbO6", "space_group": "P4_2nm", "property": "magnetocrystalline anisotropy and orbital moments", "method": {"name": "r²SCAN with spin–orbit coupling, by second variation with a local stand-in for r²SCAN's exchange–correlation kernel in the spins' response", "program": "dft", "known_error": "On insulators with first-row d³ or high-spin d⁵ ions in our tests, it missed the measured anisotropy by up to 0.35 meV per magnetic atom."}, "notes": ["These values belong to the calculated collinear order, which may well not be the real one, and another order would have others.", "The finest k-mesh has 1,728 points, with 111 empty bands and a smearing of 0.1 eV.", "The remaining notes are on the crystal's structure and ground state.", "In our tests on oxides, the gap in r²SCAN with a U missed measured ones by 0.5 eV on average, and was about as often too wide as too narrow.", "r²SCAN+U can choose the wrong magnetic order, or give one to a crystal that really has none.", "With a U, an order of the d orbitals can distort a crystal far more than it really does."], "caution": "Some of these results are doubtful; see the notes after them.", "values": {"anisotropy_constant_MJ_per_m3": null}, "structure": {"cell": {"a": 4.559, "c": 9.171}, "sites": [["V", "2a", 0, 0, 0], ["V", "2a", 0, 0, 0.3318], ["Sb", "2a", 0, 0, 0.6657], ["O", "4c", 0.1946, 0.1946, 0.1622], ["O", "4c", 0.1945, 0.1945, 0.8346], ["O", "4c", 0.2034, 0.2034, 0.5006]], "relaxed_in": "r²SCAN+U (U = 1 eV on V)", "starting_structure": "a guess, made by putting other elements into another crystal's structure, and relaxing or resizing it with learned potentials"}, "ground_state": {"method": "r²SCAN+U", "program": "dft", "energy_above_hull_meV_per_atom": 0, "magnetic_order": "antiferromagnetic", "kind_of_order_is_decided_in_this_method": false}, "notes_on_the_results": {"notes": ["None of the figures below is given as a value, since r²SCAN loses the gap that the crystal has in its ground state.", "Spin–orbit coupling is added to the collinear state by second variation. In r²SCAN the spin moments within atomic spheres are V2 ±1.37, V1 ±0.96, O2 ±0.03, O3 ±0.05 μB. This calculation leaves out the U, so its moments and gap differ from the ground state's.", "The spins come out lying in the plane at right angles to c. Along c they cost 0.0110 meV per magnetic atom more, so K = −0.0371 MJ/m³, to within about 0.0044 from the k-points and their smearing.", "Orbital moments within atomic spheres, in second variation, with the spins along c and then along a, and positive where parallel to the atom's spin: V2 −0.027 and −0.028; V1 −0.020 and −0.022 μB.", "In the calculated order, spins are opposed in all of the V1–V2 pairs at 3.04 Å and in none at 3.57 Å. An element's sites are numbered as they come in the structure. The real crystal's pattern can be another.", "The remaining notes are on the crystal's structure and ground state.", "The crystal's structure is within 0.1 Å of space group P4_2/mnm.", "The crystal's relaxation began in space group P4_2/mnm with 18 atoms in the primitive cell, and didn't keep that symmetry.", "The magnetic order is undecided, since the lowest states are too close to rank with confidence.", "The gap depends on the order: in r²SCAN+U and on the same k-points, another state, with a net moment of 3.0 μB per formula unit, has a gap that is 0.10 eV narrower."]}, "run_times": {"this_property": ["r²SCAN single point with force-theorem magnetic anisotropy (18 atoms, 72 k-points, spin-polarised): 2.6 min on 4 vCPUs (AMD EPYC).", "r²SCAN single point with force-theorem magnetic anisotropy, 2 runs (18 atoms, 216 k-points, spin-polarised): 2.2 min and 7.3 min (1,728-point k-mesh for the non-self-consistent bands) on 16 vCPUs (AMD EPYC).", "pymatgen, Ewald sums of magnetic dipoles: 1 s on 4 vCPUs (AMD EPYC).", "Together these used 2.7 vCPU-hours."]}}